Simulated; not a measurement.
{"formula": "C16H18CuO10", "space_group": "P-1", "property": "magnetic ordering temperature, exchange couplings and magnons", "method": {"name": "r²SCAN+rVV10 fit to collinear orders' energies, with a classical Monte Carlo", "program": "The DFT code and UppASD 6.0.2", "known_error": "Our tests had too few crystals with such spins to give its error."}, "notes": ["These values belong to the calculated collinear order, which may well not be the real one, and another order would have others.", "The couplings are from the energies of collinear orders, with the relaxed crystal held. 14 runs were made, in cells of up to 90 atoms. The k-meshes have 12 to 18 points.", "This fit gave KCuF₃ five times its measured temperature, so with spins on Cu its temperatures may be far too high.", "The model leaves out anisotropy, which can hold a collinear order against a small gain.", "The Curie–Weiss temperature is much rougher than an ordering temperature, and can have the wrong sign where couplings compete.", "A coupling's neighbours are the number of such pairs that an atom of its first site has, on average.", "With the same couplings, quantum spins S would have mean-field and Curie–Weiss temperatures (S + 1)/S times as large as these classical ones.", "The remaining notes are on the crystal's structure and ground state.", "r²SCAN binds monovalent Cu in oxides too weakly against divalent Cu and the metal, by about 0.1 eV for each Cu atom in our test against measurement. So it makes Cu₂O unstable against CuO and Cu, though the real one is stable.", "Without a U, the gap in r²SCAN+rVV10 of a compound with moments on an open d shell can be several times too narrow.", "r²SCAN+rVV10 can choose the wrong magnetic order, or give one to a crystal that really has none."], "caution": "Some of these results are doubtful; see the notes after them.", "values": {"curie_temperature_K": null, "mean_field_temperature_K": null, "curie_weiss_temperature_K": -0.18, "model_keeps_the_order": false, "magnon_bandwidth_meV": null, "mean_spins_with_what_they_induce_μB": {"Cu": 1.0}, "chief_couplings": [{"pair": "Cu–Cu", "distance_Å": 7.3, "neighbours": 2, "J_meV": -0.03}, {"pair": "Cu–Cu", "distance_Å": 7.3, "neighbours": 2, "J_meV": 0.0}]}, "structure": {"cell": {"a": 6.994, "b": 7.291, "c": 9.723, "alpha": 69.09, "beta": 83.21, "gamma": 61.45}, "sites": [["Cu", "1a", 0, 0, 0], ["H", "2i", 0.1902, 0.4924, 0.4393], ["H", "2i", 0.2146, 0.189, 0.1284], ["H", "2i", 0.228, 0.1521, 0.6459], ["H", "2i", 0.2667, 0.8433, 0.3341], ["H", "2i", 0.2765, 0.7852, 0.7365], ["H", "2i", 0.27, 0.4061, 0.9297], ["H", "2i", 0.3051, 0.0935, 0.9098], ["H", "2i", 0.3405, 0.4067, 0.7691], ["H", "2i", 0.4094, 0.8468, 0.0258], ["C", "2i", 0.1576, 0.572, 0.1469], ["C", "2i", 0.2007, 0.3609, 0.2715], ["C", "2i", 0.2051, 0.3511, 0.4171], ["C", "2i", 0.224, 0.1772, 0.2416], ["C", "2i", 0.2285, 0.1603, 0.5322], ["C", "2i", 0.2504, 0.9859, 0.3558], ["C", "2i", 0.2516, 0.9778, 0.5019], ["C", "2i", 0.2785, 0.7777, 0.6245], ["O", "2i", 0.1088, 0.7425, 0.1814], ["O", "2i", 0.1601, 0.5824, 0.0157], ["O", "2i", 0.2914, 0.9544, 0.9472], ["O", "2i", 0.3033, 0.6089, 0.6079], ["O", "2i", 0.3527, 0.3063, 0.8719]], "relaxed_in": "r²SCAN+rVV10", "starting_structure": "a measured one from the Crystallography Open Database"}, "ground_state": {"method": "r²SCAN+rVV10", "program": "dft", "energy_above_hull_meV_per_atom": 171, "magnetic_order": "ferromagnetic", "kind_of_order_is_decided_in_this_method": false}, "notes_on_the_results": {"notes": ["They are fitted to E = −Σ J e·e over pairs of unit vectors, so a positive J favours parallel spins. There are 4 couplings, out to 9.7 Å, which take in those of longer bonds. Of the couplings, 2 are too small to tell from none, and taken as none. The fit misses the energies by 0.00 meV per spin, where those energies span 0.06 meV per spin. One of the orders lies 0.05 meV per spin below the calculated order.", "All of one atom's couplings add up to: Cu −0.05 meV.", "Cooled in UppASD, the model ends in a spiral or canted state, 0.05 meV per spin below this order. In that state the Cu–Cu pairs at 7.30 Å that are parallel in this order have a mean cosine of 0.00.", "In a classical Monte Carlo (UppASD) the cooled state orders at 0.06 K, against 0.22 K in mean field. Since that state isn't the collinear order that was calculated, neither of its temperatures is given as a value. In one direction its order has next to no stiffness, since its layers or chains are hardly coupled or since couplings cancel, and a lone layer or chain of such spins never quite orders. So the Monte Carlo's figure is only an estimate: the temperature at which the order spreads across the finite sample that was simulated, or across one of its layers. Whether and where the real crystal orders would depend on its anisotropy and on quantum fluctuations, which are left out.", "The remaining notes are on the crystal's structure and ground state.", "Its volume ends 8% smaller than in the measured structure from which it began. The calculation leaves out thermal and zero-point expansion.", "The magnetic order is undecided, since the lowest states are too close to rank with confidence."]}, "run_times": {"this_property": ["r²SCAN+rVV10 single point, 14 runs (90 atoms, spin-polarised): from 13 s (12 k-points) to 28 s (16 k-points) on 16 vCPUs (AMD EPYC), summing to 4.3 min.", "UppASD, classical Heisenberg Monte Carlo temperature scan with the model's ground state (1 spin and 2 couplings per cell, supercells of some thousands of spins): 48 s on 16 vCPUs (AMD EPYC).", "Together these used 81 vCPU-minutes."]}}